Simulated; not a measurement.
{"step": "AlClF* → AlCl* + F*", "face": "D0₂₃-ZrAl₃(110)", "about": "Part of a network of reactions for the thermal atomic layer deposition of ZrAl3 on itself. The slab was cut from the crystal at rev-vdW-DF2's lattice (a = 4.007, c = 17.296 Å), and is 8.6 Å thick, with its lowest 57% of atoms held and Al outermost. In rev-vdW-DF2 it had the lowest surface energy of 26 endings of 5 low-index faces that aren't polar, each in its smallest cell, at chemical potentials midway between those of the film's equilibria with its two neighbouring solids. In rev-vdW-DF2's tests of this slab with Cl, CO and an adatom, a finer k-mesh than the energies' moved an energy of adsorption by up to 0.03 eV (1.9%), a wider cell (where the site was the same) by 0.01 eV (0.7%), and more held layers by 0.05 eV (3.6%), where the percentages are of those energies' mean size. The film is taken to be this form of the crystal, though it may grow in another, or be amorphous.", "method": "Plane-wave PAW DFT in our DFT code. rev-vdW-DF2 made the structures and vibrations, from starts that learned potentials proposed, and r²SCAN+rVV10, optB88-vdW and RPBE are single points on those structures. optB88-vdW is close kin to rev-vdW-DF2, so their agreement shows little, and RPBE has no dispersion, so it binds large fragments too weakly. A star marks what is adsorbed. Each fragment is alone in its cell on a clean face, where a film that grows is crowded and rough. Energies are electronic, with no zero-point energy unless they say so. The slab is Al66Zr18, with its lowest 48 atoms held, in a cell of 1.47 nm² by 25 Å, with a dipole correction. Its k-mesh is 2×2 shifted for structures and 3×3 shifted for energies, which are extrapolated from a Gaussian smearing of 0.2 eV. Each energy had a search for lower electronic states. rev-vdW-DF2's also tested for a magnet, and the other methods have spin only where it found one. Wavenumbers are with the slab held still, so by the reduced mass the stretch of a bond to one of its atoms is too low, by up to about half where that atom is much the lighter. Reactants and products are each at their lowest found, and apart, from runs that aren't among those timed here. Atoms count as bonded within 1.22 times the sum of their covalent radii plus 0.1 Å, and hollows of different stacking aren't told apart.", "search": "The learned potential PET-MAD began 18 scans and 40 guesses with the bonds half made, and refined the lowest, which it also tried at 24 other places. Another learned potential climbed from 32 copies of the lowest tops. DFT tried 3 of the lowest paths, and a lower one may exist. Moves between sites and conformers are taken to be faster than the step. One calculator jumped between all these structures, which is the likely cause of any warning on its trajectory's energy.", "known_errors": ["Against 15 barriers of small molecules on Ru, Rh, Ir and NiAl, derived from measurements (three are those of functionals that match molecular beams, one of them RPBE), the mean absolute error was 0.41 eV (46% of the mean size) in rev-vdW-DF2, 0.50 (55%) in r²SCAN+rVV10, 0.35 (39%) in optB88-vdW and 0.16 (18%) in RPBE. On average rev-vdW-DF2 put the 7 from the gas 0.56 eV (77%) too low, the 5 splittings on the surface 0.29 eV (31%) too low and the 3 recombinations 0.28 eV (22%) too high. In rev-vdW-DF2, 29 differences between them of over 0.2 eV (0.87 on average) were 58% off, and 86% had the right sign. So rev-vdW-DF2 missed our pass mark (0.2 eV and 25%, with differences under 50% off and 85% right in sign). RPBE met it. Trends between faces are barely tested. No measured case had a halogen, a precursor or a large ligand, or was on Mo or a silicide.", "In all 26 whole reactions that were checked against tabulated enthalpies (of metal halides, carbonyls and RuO₄), all four methods put the way from the gaseous precursor to the film too far uphill, by a mean 1.6 to 1.9 eV a molecule (47% to 57% of the mean size). Their spread doesn't show this error, and how it's shared among the steps is unknown.", "A random 162 steps were searched again on PET-MAD alone, about three times as hard and from another seed. In rev-vdW-DF2 its top was over 0.1 eV lower (about 14% of a typical barrier) in 24, and that much higher in 11. Only 10 of the lower ones were converged saddles that lead to the products, and those were at most 0.5 eV lower.", "As a test of the program alone, VASP made r²SCAN+rVV10 single points on the same structures for 1099 steps of smaller fragments without spin. Its barriers differed from our DFT code's by a mean 0.004 eV (0.6% of their mean size), and by at most 0.03."], "outcome": "The top is a saddle that was converged on DFT's forces, with a negative curvature along its mode. DFT relaxations from its two sides gave the structures before and after it. Those could stop at 0.05 eV/Å, so either may be a shelf and no true minimum.", "top_above_the_reactants_eV": {"rev-vdW-DF2": 0.53, "r²SCAN+rVV10": 0.6, "optB88-vdW": 0.54, "RPBE": 0.47, "range": "0.13 eV, 24% of their mean size (0.07 eV without RPBE)"}, "reaction_energy_eV": {"rev-vdW-DF2": 0.29, "r²SCAN+rVV10": 0.24, "optB88-vdW": 0.32, "RPBE": 0.25, "range": "0.08 eV, 29% of their mean size (0.08 eV without RPBE)", "signs": "agree"}, "rates": {"about": "By transition-state theory, at kT/h over the highest in free energy of the top and the two sides, with no tunnelling, diffusion or count of equivalent paths. Where two fragments meet, a constant is per site, and is to be multiplied by both coverages. The adsorbate's atoms vibrate harmonically on a rigid slab, with imaginary modes and those under 50 cm⁻¹ raised to that, which understates the entropy of what is loosely bound.", "°C": [200, 300, 400], "forward": {"rev-vdW-DF2_zero_point_change_to_the_top_eV": -0.02, "rev-vdW-DF2_prefactor_over_the_top_at_300_°C_per_s": "1.0e+13", "log10_rate_constant_per_s": {"rev-vdW-DF2": [7.6, 8.6, 9.2], "r²SCAN+rVV10": [6.8, 7.9, 8.7], "optB88-vdW": [7.5, 8.5, 9.2], "RPBE": [8.2, 9.1, 9.7], "range": [1.4, 1.2, 1.0], "range_without_RPBE": [0.8, 0.7, 0.5]}}, "backward": {"rev-vdW-DF2_zero_point_change_to_the_top_eV": -0.01, "rev-vdW-DF2_prefactor_over_the_top_at_300_°C_per_s": "6.1e+12", "log10_rate_constant_per_s": {"rev-vdW-DF2": [10.3, 10.7, 11.0], "r²SCAN+rVV10": [8.9, 9.6, 10.1], "optB88-vdW": [10.5, 10.9, 11.2], "RPBE": [10.5, 11.0, 11.2], "range": [1.6, 1.4, 1.1], "range_without_RPBE": [1.6, 1.3, 1.1]}}}, "in_rev-vdW-DF2": {"apart": {"AlClF*": "Al to 4 Al and 1 Zr; F to 1 Al", "AlCl*": "Al to 5 Al", "F*": "F to 2 Al"}, "along_the_path": {"before": {"eV_against_the_top_on_the_structures_mesh": -0.47, "parting_Al1–F3_Å": 1.84, "bonded": "Al to 4 Al and 1 Zr; F to 1 Al"}, "top": {"eV_against_the_top_on_the_structures_mesh": 0.0, "parting_Al1–F3_Å": 3.36, "bonded": "Al to 4 Al and 1 Zr; F to 1 Al"}, "after": {"eV_against_the_top_on_the_structures_mesh": -0.23, "parting_Al1–F3_Å": 3.86, "bonded": "Al to 4 Al and 1 Zr; F to 2 Al"}}, "at_the_top": {"bonds_to_the_slab_Å": {"Al1–Zr(s)": [2.66], "Al1–Al(s)": [2.83, 2.87, 3.06, 3.11], "F3–Al(s)": [1.72]}, "own_bonds_Å": {"Al1–Cl2": 2.11}, "bader_charge_e": -1.13, "bader_charges_e": {"Al1": 0.58, "Cl2": -0.8, "F3": -0.91}, "work_function_eV": {"clean": 4.21, "with_it": 4.66}, "d_band_centre_of_the_bonded_atoms_when_clean_eV": 1.24, "largest_move_of_a_slab_atom_Å": 0.19, "wavenumbers_cm-1": "67i 28 45 98 109 161 172 516 537", "structure_Å": "Al1 0.00 0.00 1.16; Cl2 -0.02 0.40 3.23; F3 -0.14 -3.32 1.65; Zr(s) -0.10 -0.37 -1.47; Al(s) 2.50 -0.87 0.04; Al(s) 0.52 -2.83 0.13; Al(s) -2.74 0.16 -0.31; Al(s) -0.72 2.30 -0.32"}}, "run_times": ["a search for a fragment's poses with the learned potential PET-MAD (87 atoms): 367 s on 16 vCPUs (Intel Xeon).", "a search for a step's saddles with the learned potential PET-MAD (87 atoms): 685 s on 16 vCPUs (Intel Xeon).", "rev-vdW-DF2 search for a saddle and its ends in our DFT code, with the learned potential PET-MAD choosing the steps, 2 runs (87 atoms): 496 to 898 s each on 16 vCPUs (Intel Xeon).", "rev-vdW-DF2 relaxation of a slab in our DFT code (84 atoms): 34 s on 16 vCPUs (Intel Xeon).", "rev-vdW-DF2 single point on a slab in our DFT code, with a search for lower electronic states, 3 runs (84 to 87 atoms): 63 to 454 s each on 16 vCPUs (AMD EPYC, Intel Xeon).", "r²SCAN+rVV10 single point on a slab in our DFT code, with a search for lower electronic states, 2 runs (84 to 87 atoms): 99 to 276 s each on 16 vCPUs (AMD EPYC, Intel Xeon).", "optB88-vdW single point on a slab in our DFT code, with a search for lower electronic states, 2 runs (84 to 87 atoms): 56 to 76 s each on 16 vCPUs (AMD EPYC).", "RPBE single point on a slab in our DFT code, with a search for lower electronic states, 2 runs (84 to 87 atoms): 30 to 31 s each on 16 vCPUs (AMD EPYC).", "searches for saddles and their ends with a learned potential, and not DFT (87 atoms): 21 s on one shared H100.", "rev-vdW-DF2 force constants of an adsorbate by finite differences in our DFT code (87 atoms): 316 s on 16 vCPUs (Intel Xeon)."]}